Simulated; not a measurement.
{"film": "amorphous In–Ga–Zn oxide (In:Ga:Zn = 4:1:1)", "defect": "one added H", "method": "Plane-wave PAW DFT in VASP 6.6.1, with the potentials In_d, Ga_d_GW, Zn, O and H, at 450 eV, in a periodic amorphous cell of about 72 metal atoms, made self-consistent at the one k-point (¼, ¼, ¼). Each run begins with a rough one in PBEsol, which in a charged cell gives a BRMIX warning, as it starts from neutral atoms. Every run is a single point at a structure that r²SCAN relaxed in our DFT code, in a cell that a learned potential had quenched. A defect's structure is a minimum from a search about one site. It needn't be the lowest there, nor its charge the stable one. The cell has one defect for about 100 O, and a uniform background cancels any charge. Its O are matched to the perfect film's by the least movement, which also names any vacant site, and a distance from the defect is from the nearest of that site and its H. r²SCAN and LAK are meta-GGAs, and HSE06 is a screened hybrid. A shift is a core electron's binding energy, as XPS sees it, less its element's mean in the perfect cell. An initial-state shift has no hole, and is that of the depth of r²SCAN's 1s level, for the metals too. A shift with the hole comes from the cost in total energy of taking an electron from one atom's O 1s, In 3d, Ga 2p or Zn 2p shell and out of the cell, while the valence electrons relax, without spin, and the atoms and the other core electrons are held. That cost less the 1s level's depth is set against its mean over eight O, or two atoms of that metal, drawn at random from the perfect cell, and the difference is added to the initial-state shift. A defect's cell is aligned with the perfect one on the levels of the half of the atoms that lie furthest from the defect. The atoms described are any hydroxyl's O, the nearest metal to any H on metal and, where electrons are trapped, the nearby metal or pair of metals whose spheres gain most s electrons in r²SCAN. Beside an H, those must also match the metals that hold the electrons in our DFT code. If that leaves no O or no metal, the most changed one is added, which is that within 4 Å whose 1s level the defect moves most, up or down. In, Ga and Zn count as bonded to O within 2.65, 2.35 and 2.5 Å, and to H within 2.45, 2.2 and 2.25, and H to O within 1.3.", "film's_making": "The film is modelled by 7 cubic, periodic and stoichiometric cells of 174 atoms, with no surface and no hydrogen of their own. A learned potential cooled each from a melt, at 10 K/ps from 1,900 to 700 K, at no pressure. 1 more of this film's cells was dropped for beginning to crystallise. r²SCAN relaxed the cells to zero pressure, though a cube keeps a shear stress of about 1 GPa, and aged them: it put a vacancy (neutral, and +2) or a proton at each O, or a hydride beside each metal atom, relaxed, undid that and relaxed again, and kept any form that was over 0.04 eV lower with no O–O or metal–metal bond. A wider search can still find lower ones. A sputtered or ALD film isn't made so, and its structure may differ.", "known_errors": "An initial-state shift can have the wrong sign beside a defect: in our first 450 or so defects, r²SCAN's hole added 0.4 to 1.0 eV at a hydroxyl, and took 0.3 to 1.0 eV from a metal with trapped electrons, 0.2 ± 0.1 from a hydride's metal and 0.1 ± 0.2 from an O beside a vacancy. Beside a charged defect that was alone, with no free carriers, the shifts would be roughly 0.2 eV higher for each positive charge and lower for each negative one, which can be 100% of them, and that isn't added. The few drawn atoms leave the zero of the shifts with a hole unsure by about 0.04 eV, or 8% of a shift of 0.5 eV. In five defects' cells, a cutoff of 600 eV or four k-points moved r²SCAN's shifts by at most 0.01 eV, or 2% of their mean size. Between gases, such shifts were within about 5% of those of PySCF with all electrons, though each metal had only two or three gases. No larger cell was tried, and no second code has repeated a film.", "lab_check": "Against hydroxyls' measured O 1s shifts in eight crystalline hydroxides and oxyhydroxides, r²SCAN's were 14% (0.16 eV) off on average, mostly too small, which passes our bar of 25%. LAK's and HSE06's were 12% off. In amorphous InGaZnO₄, ZnGa₂O₄ and ZnAl₂O₄, seven separations of O 1s from a metal's line, less the same in that metal's own oxide, were 92% (0.23 eV) off in r²SCAN, which misses that bar, though the sources themselves scatter by 0.1 to 0.3 eV. The shifts of metal–metal bonds in GaSe and InSe had the right sign and were 33% too small, but are too few for a test. No shift at a vacancy or a hydride was checked.", "series": "XPS shifts: added H atoms in amorphous In–Ga–Zn oxide (In:Ga:Zn = 4:1:1)", "cell": {"name": "cell 6, site 143", "atoms_with_no_defect": "In48 Ga12 Zn12 O102", "side_Å": 13.17, "film's_density_g/cm³": 6.37}, "charge": "−1", "hydrogen_is": "H on metal", "atoms_within_4_Å_of_the_defect_or_described_below,_by_their_numbers_in_this_cell,_xyz_in_Å": "H 174: 0.00 0.00 0.00; Ga 59: -0.36 1.10 1.16; In 1: 0.80 -0.09 -1.82; O 94: -1.23 0.52 -2.14; O 167: -1.28 -0.04 2.21; O 90: 1.39 1.25 1.87; O 132: 1.47 1.91 -1.25; O 143: 2.45 -0.92 -0.77; O 79: -1.15 2.56 0.34; In 44: 2.88 1.01 0.27; In 41: -0.73 2.59 -1.86; O 144: 0.32 -1.89 -2.79; In 36: -3.09 -0.49 -1.33; O 162: 1.54 -2.18 2.26; O 160: -0.99 -3.14 1.24; In 13: -0.58 -1.97 2.88; O 123: -2.48 -2.50 -1.06; In 26: 2.08 -0.35 3.14; Zn 69: 1.69 -3.01 -1.91; O 87: -3.62 1.40 -0.83", "about_this_form": ["This form came from a search for H on metal, which usually isn't the lowest at this charge: in r²SCAN a hydroxyl beside a metal–metal bond is often lower.", "The film doesn't go back once this defect is undone, so its changes include a lasting rearrangement."], "atoms": [{"line": "O 1s of atom 79", "is": "the most changed O within 4 Å", "neighbours_(and_how_many_O_each_metal_has)": "Ga at 1.85 Å (3 O), Ga at 1.85 Å (4 O), In at 2.24 Å (6 O)", "from_the_defect_Å": 2.82, "in_the_perfect_film": "Ga at 1.82 Å (4 O), Ga at 1.85 Å (4 O), In at 2.20 Å (6 O)", "moved_from_there_Å": 0.22, "initial-state_shift_in_r²SCAN_eV": 0.49, "of_which_the_change_from_the_perfect_film_eV": 0.24, "shift_with_the_hole_eV": {"r²SCAN": 0.7, "LAK": 0.74, "HSE06": 0.7}}, {"line": "Ga 2p of atom 59", "is": "the nearest metal to an H on metal", "neighbours": "O at 1.80, 1.85 and 1.89 Å; H at 1.64 Å; nearest metal In at 3.36 Å", "from_the_defect_Å": 1.64, "in_the_perfect_film": "O at 1.79, 1.85, 1.89 and 1.92 Å; nearest metal In at 3.05 Å", "moved_from_there_Å": 0.25, "initial-state_shift_in_r²SCAN_eV": 0.23, "of_which_the_change_from_the_perfect_film_eV": 0.18, "shift_with_the_hole_eV": {"r²SCAN": 0.07, "LAK": 0.07, "HSE06": 0.07}}], "other_atoms_within_4_Å": {"columns": "the atom (and its neighbours), its distance from the defect in Å, its initial-state shift in r²SCAN, and the change in that from the perfect film, in eV", "rows": ["In 1 (5 O and 1 H, was 6 O) 1.98 0.31 0.32", "O 94 (In4, was In3Ga) 2.52 0.19 -0.03", "O 167 (In2Ga) 2.55 -0.27 0.03", "O 90 (In3Ga) 2.65 0.56 0.06", "O 132 (In5) 2.71 0.25 0.11", "O 143 (In3Zn2) 2.73 0.06 0.11", "In 44 (6 O) 3.07 -0.10 0.22", "In 41 (6 O) 3.27 -0.02 -0.32", "O 144 (In3Zn) 3.38 0.42 0.04", "In 36 (6 O) 3.40 -0.21 0.00", "O 162 (In4) 3.50 -0.14 0.04", "O 160 (In2Zn) 3.52 -0.71 0.06", "In 13 (6 O) 3.54 -0.32 0.13", "O 123 (In3) 3.67 -0.51 0.03", "In 26 (5 O) 3.78 0.05 -0.03", "Zn 69 (5 O) 3.94 -0.10 0.05", "O 87 (In3) 3.97 -0.65 -0.08"]}, "initial-state_shifts_in_r²SCAN_of_the_cell's_102_O": {"mean_change_from_the_perfect_film_of_the_11_within_4_Å_eV": 0.05, "greatest_eV": {"here": 0.67, "at_the_same_sites_in_the_perfect_film": 0.69}, "number_over_+0.8_eV": {"here": 0, "at_the_same_sites_in_the_perfect_film": 0}}, "rough_addition_to_the_shifts_beside_the_defect_if_it_were_alone,_with_no_background_or_free_carriers,_as_a_point_charge_in_the_film's_calculated_static_permittivity_eV": -0.18, "mean_seconds_for_one_hole_on_16_vCPUs,_with_the_last_two_starting_from_r²SCAN's_orbitals": {"the start in PBEsol": 260, "r²SCAN": 441, "LAK": 522, "HSE06": 2811}, "run_times": ["r²SCAN ground state, with core levels and field gradients, in VASP, 2 runs (174 to 175 atoms): 757 to 996 s each on 16 vCPUs (AMD EPYC, Intel Xeon).", "single points with a core hole in r²SCAN, then LAK, then HSE06, in VASP, 2 runs (175 atoms): 3,742 to 4,328 s each on 16 vCPUs (AMD EPYC).", "LAK ground state, with core levels and field gradients, in VASP (175 atoms): 1,093 s on 16 vCPUs (AMD EPYC).", "HSE06 ground state, with core levels and field gradients, in VASP (175 atoms): 4,320 s on 16 vCPUs (AMD EPYC)."]}